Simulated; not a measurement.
{"formula": "Ti4Se5S", "space_group": "C2/m", "property": "band gap", "method": {"name": "HSE06, without phonons or spin–orbit coupling", "program": "dft", "known_error": "In our tests HSE06 closed several narrow gaps, of up to 0.3 eV, and an optical one of 0.75 eV. A zero can also be false where the real crystal has a lower symmetry."}, "notes": ["The calculation keeps the crystal's symmetry, so it could miss a gap that needs orbitals or charges to order, or atoms to pair."], "structure": {"cell": {"a": 15.746, "b": 3.55, "c": 7.215, "beta": 102.02}, "sites": [["Ti", "4i", 0.1538, 0, 0.5762], ["Ti", "4i", 0.5001, 0, 0.7291], ["Se", "2a", 0, 0, 0], ["Se", "4i", 0.3292, 0, 0.6724], ["Se", "4i", 0.3362, 0, 0.1695], ["S", "2c", 0, 0, 0.5]], "relaxed_in": "r²SCAN", "starting_structure": "a calculated one from the Alexandria database"}, "values": {"band_gap_eV": 0.0}, "ground_state": {"method": "r²SCAN", "program": "dft", "energy_above_hull_meV_per_atom": 95, "band_gap_eV": 0.0, "magnetic_order": "none"}, "run_times": {"this_property": ["HSE06 single point with band energies (10 atoms, 80 k-points, bands at 10 k-points): 42 s on 16 vCPUs (AMD EPYC).", "HSE06 single point (10 atoms, 80 k-points): 30 s on 16 vCPUs (AMD EPYC).", "Together these used 19 vCPU-minutes."]}}